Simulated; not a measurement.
{"formula": "CaCrO2Br", "space_group": "C2/m", "property": "refractive index and optical absorption", "method": {"name": "r²SCAN+U by independent particles, moved to HSE06's gap, without excitons, local fields, phonons or spin–orbit coupling", "program": "dft", "known_error": "We have no test on magnets, and in our tests on 54 other crystals with direct gaps over 1.2 eV, it missed the refractive index measured below the gap by 3% on average."}, "notes": ["In a magnet one shift for all transitions is crude, and those within an ion's own shell, which colour many such crystals, are missing.", "The onsets share the error of HSE06's gap. In our tests on 44 magnetic insulators of 3d metals, HSE06 missed the measured gap, mostly an edge of absorption, by 0.7 eV on average, and was usually too wide.", "Coordinates of k are in the reciprocal axes of the conventional cell.", "The remaining notes are on the crystal's structure and ground state.", "In our tests on oxides, the gap in r²SCAN with a U missed measured ones by 0.5 eV on average, and was about as often too wide as too narrow.", "r²SCAN+U can choose the wrong magnetic order, or give one to a crystal that really has none."], "values": {"refractive_index_at_long_wavelengths": 1.93, "electronic_permittivity": 3.72, "refractive_index_at_589_nm": 1.97, "refractive_index_at_589_nm_by_polarisation": {"at 4° from c": 1.94, "along b": 1.99, "nearly perpendicular to the bc plane": 1.99}, "birefringence_at_long_wavelengths": 0.047, "birefringence_at_589_nm": 0.051, "abbe_number": 29, "onset_of_direct_absorption_at_1_per_μm_eV": 4.01, "onset_above_band_gap_eV": 0.01, "onset_of_direct_absorption_at_10_per_μm_eV": 4.31, "direct_absorption_at_589_nm_per_μm": 0, "efficiency_of_an_ideal_solar_cell_0.5_μm_thick_by_direct_absorption_percent": 0.0}, "structure": {"cell": {"a": 9.941, "b": 3.939, "c": 8.974, "beta": 106.42}, "sites": [["Ca", "4i", 0.087, 0, 0.2679], ["Cr", "4i", 0.3508, 0, 0.9777], ["O", "4i", 0.1799, 0, 0.0486], ["O", "4i", 0.4864, 0, 0.8517], ["Br", "4i", 0.1723, 0, 0.6337]], "relaxed_in": "r²SCAN+U (U = 1 eV on Cr)", "starting_structure": "a guess, made by putting other elements into a structure that a learned potential had relaxed, and scaling its cell"}, "ground_state": {"method": "r²SCAN+U", "program": "dft", "energy_above_hull_meV_per_atom": 93, "magnetic_order": "antiferromagnetic"}, "notes_on_the_results": {"notes": ["Every transition is moved up by 1.45 eV, which makes the least direct gap 4.01 eV, as in HSE06. That is also its band gap, to within 0.02 eV.", "The transition across r²SCAN+U's least direct gap, at a point near k = (0, 0.49, 0), is weak: its Kane energy 2|p|²/m is 0.14 eV, as a mean over polarisations. The first transition at that point whose mean Kane energy is 1 eV or more lies 1.94 eV higher.", "Some polarisation reaches 1 per μm at 4.01 eV, and at 4.29 eV all of them do, a spread of 0.28 eV. The first polarisation lies along b and the last at 4° from a, 90° apart.", "Up to 11 eV, the mean ε₂, smoothed by 0.1 eV, has peaks of 1.3 at 4.4 eV, 3.9 at 6.0 eV and 5.8 at 9.5 eV."]}, "run_times": {"this_property": ["HSE06 single point with band energies (10 atoms, 60 k-points, bands at 6 k-points, spin-polarised): 58 s on 16 vCPUs (Intel Xeon).", "r²SCAN+U single point with independent-particle optics (10 atoms, 240 k-points, 98 bands, k·p interpolation between the k-points, spin-polarised): 83 s on 16 vCPUs (Intel Xeon).", "r²SCAN+U single point with independent-particle optics (10 atoms, 240 k-points, 1 k-point for the optics, 38 empty bands, spin-polarised): 65 s on 16 vCPUs (Intel Xeon).", "Together these used 55 vCPU-minutes."]}}